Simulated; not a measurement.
{"defect": "interstitial Ga", "place": "2.5 Å into the amorphous InGaZnO₄ from interface 2, amorphous InGaZnO₄ over amorphous Al₂O₃", "stack": "amorphous Al₂O₃ on amorphous InGaZnO₄", "series": ["interstitial Ga in a stack of amorphous Al₂O₃ on amorphous InGaZnO₄, by its depth at interface 2, amorphous InGaZnO₄ over amorphous Al₂O₃"], "model": "The clean cell has 270 atoms and is 11.0 × 11.0 Å in the plane. It repeats 14 Å of amorphous InGaZnO₄ and 11 Å of amorphous Al₂O₃, with no vacuum. The periodic stack has 14 Å of amorphous InGaZnO₄ and 11 Å of amorphous Al₂O₃, with two abrupt interfaces and no hydrogen. Both glasses were melted and quenched together, with walls to keep their cations from mixing, on the learned potential NEP89, and then annealed on the learned potential PET-MAD, while a restraint kept the layers from polarising along the normal. This one was chosen from 8 that r²SCAN relaxed, by their energies, gaps, built-in fields and odd coordinations. r²SCAN aged it by keeping whichever of 630 local disturbances lowered it, and relaxed its atoms and its period at a fixed area. The disorder of so small a cell leaves a built-in field of about 0.4 V/nm in the amorphous InGaZnO₄, in r²SCAN. It is one model of many possible local structures.", "method": "Plane-wave PAW DFT in our DFT code, with waves that fade out about a cutoff of 510 eV and end at 561, the one k-point (¼, ¼, ¼) and 0.01 eV of Gaussian smearing. The meta-GGA r²SCAN and the screened hybrid HSE06 each relaxed all the atoms, at a fixed lattice. The learned potential PET-MAD, which knows no charge, relaxed 84 starts near this site and proposed 31 forms. Rough neutral single points, and then the relaxed states' orbitals, suggested which charges could be stable with the Fermi level between about -0.1 and 2.9 eV on HSE06's scale below. No charge past ±4 was tried, nor past ±2 in a cell that differs from the clean one only by an O atom or an added H. r²SCAN relaxed the likeliest forms, and some that were built by rule, with the charge +3, +2, +1 or 0. In each charge that it held, it also relaxed any new form among the lowest two that another learned potential found from those forms and 32 or more distortions. That search had two rounds, whose starts and forms are counted together, repeats included. The second had more and other distortions, and handed up to twice as many forms to r²SCAN. In the end, in the model of the images, one Gaussian and its dipole were replaced, unless that gave a lower energy, by three Gaussian charges of either sign, at the defect's centre and 4 Å above and below it, which add up to its own and are fitted to the far atoms' potential. The forms were then ranked again. HSE06 relaxed the lowest of them and further starts, with the charge +3, +2 or +1. Each charge's lowest state was then solved again, in every functional, with a free spin and a search for lower electronic states. A charge counts only if it stays at the defect. Its periodic images are removed by this study's own solution of Komsa and Pasquarello's model, with a Gaussian charge and a fitted dipole between layers of calculated permittivity, lined up at the far atoms. As a check, HSE06 relaxed each state again in a cell of twice the area, without that search. A layer's band edges are calculated apart, in the same functional on a k-mesh, and lined up by the potential at its inner atoms. They are the bulk material's, and lack a thin layer's confinement, though a monolayer's are those of the lone sheet. A crystal's have r²SCAN's shift from spin–orbit coupling, which nothing else has, and a glass's lie in the tails of its bands. No energy has vibrations or temperature.", "known_errors": "Against 10 measured levels of dangling bonds at Si and SiC under SiO₂, HSE06 was 0.58 eV off on average (28% of the gap). That failed our check, as it did no better between like cases than predicting no change. On Si its +1/0 levels were on average 0.31 eV too low (28%), and its 0/−1 levels 0.13 eV too high (12%). Against 46 measured levels of main-group defects in bulk crystals, placed in the middle of such stacks' channels, HSE06 gave a value for 43, and was 0.13 eV off on average (7% of the gap). That missed our marks, but beat predicting no change between like cases. Against 24 measured levels of transition metals placed likewise, HSE06 was 0.18 eV off on average (13% of the gap). That passed our check. Against 9 measured levels in insulators, which are less surely assigned, HSE06 gave a value for 7, and was 0.54 eV off on average (8% of the insulator's calculated gap), mostly too low. That missed our marks, but beat predicting no change between like cases. Against 36 measured valence offsets at insulators, HSE06 was 0.73 eV off on average (36% of their size), mostly too low. That missed our marks, but beat predicting no change between like cases. HSE06's isotropic hyperfine couplings were a median of 22% from 9 measured ones. That missed our marks, but beat predicting no change between like cases. This stack's HSE06 barrier for holes from amorphous InGaZnO₄ into amorphous Al₂O₃, as a mean over its interfaces, is 1.21 eV (127%) under one laboratory's measurement, and has the opposite sign, so which side's band edge is the higher is probably wrong here. A 4×4 k-mesh moved r²SCAN's formation energies of seven defects by up to 0.03 eV (about 1%) in a stack on Si that is 12 Å wide, and a Si vacancy's by 0.18 eV (about 5%) in one of 11 Å. The search for forms had one round unless the method says two, and it can miss a lower one, above all in a glass. After one round, a harder search put some charge over 0.1 eV lower in r²SCAN in 18 of 70 random defects, by 0.55 eV on average (19% of those formation energies) and up to 1.3. After two, a third round did so in 8 of 50 others, by 0.47 eV on average (23% of those formation energies) and up to 1.0. A state with fewer than two unpaired electrons had our DFT code's light search for lower electronic states, and its standard one lowered none of 180 such states. In 139 defects, VASP's r²SCAN levels on the same structures differed by 0.02 eV on average (0.8% of the first layer's HSE06 gap).", "notes": ["In HSE06 these atoms have left their sites in the clean stack, by up to 1.6 Å: in charge +3 and +2, In34. The energies and levels of such a charge include that rearrangement.", "In a cell of twice the area, charge +2 didn't stay at the defect or gave no result, so it may be bound only by the small cell.", "A level within about 1 eV of an edge of amorphous InGaZnO₄ may be that of a carrier which the glass traps by itself, beside the defect.", "In HSE06 the valence band of amorphous Al₂O₃ reaches into the gap of amorphous InGaZnO₄, to 0.11 eV, so a level or a Fermi level under that lies in that band.", "At a level outside the gap of amorphous InGaZnO₄, one of the two charges would in time give its carrier to those bands. It stays at the defect here, since this thin cell's gap is wider or its own atoms hold it."], "conventions": "Edges, levels and orbitals count from each functional's own valence edge of amorphous InGaZnO₄, where that layer comes nearest to the defect. A formation energy has the Fermi level there, and exchanges atoms with α-Ga. A solid element has its r²SCAN structure, a dense k-mesh, and no spin unless it's Cr, Mn, Fe, Co or Ni. A hybrid's energy for a metal is a doubtful zero, as the program often warned there of an unstable state, and its search lowered Co and Ni by 0.1 to 0.3 eV an atom. Atoms keep their numbers in the clean stack. The near atoms' places count from the defect's centre, with z across the layers. Each is at its periodic image nearest that, so a bond may cross the cell's edge. An IAO charge is an atom's charge in our DFT code's intrinsic atomic orbitals. A distortion includes any shift of whole layers against each other, which so small a cell can exaggerate.", "band_edges_eV": {"HSE06": {"amorphous InGaZnO₄": {"valence": 0.0, "conduction": 2.62}, "amorphous Al₂O₃": {"valence": 0.11, "conduction": 5.54}}, "HISS": {"amorphous InGaZnO₄": {"valence": 0.0, "conduction": 3.55}, "amorphous Al₂O₃": {"valence": 0.04, "conduction": 6.54}}, "TASK": {"amorphous InGaZnO₄": {"valence": 0.0, "conduction": 2.47}, "amorphous Al₂O₃": {"valence": 0.0, "conduction": 6.12}}, "r²SCAN": {"amorphous InGaZnO₄": {"valence": 0.0, "conduction": 1.51}, "amorphous Al₂O₃": {"valence": 0.08, "conduction": 4.45}}}, "lowest held charges as the Fermi level rises through the gap of amorphous InGaZnO₄": {"HSE06": ["+3", "+1"], "HISS": ["+3", "+1"], "TASK": ["+3", "+1"], "r²SCAN": ["+3", "+1"]}, "charge_transition_levels": [{"charges": "+3/+2", "eV": {"HISS": 3.23, "TASK": 2.09}, "against amorphous InGaZnO₄": {"over the conduction edge": ["HSE06"], "in the gap": ["HISS", "TASK"]}, "in_HSE06": {"both_charges_can_be_the_lowest": false, "note": "The two charges differ in their bonds, so the distortion and any relaxation energy include that rebonding, which may have a barrier.", "from the edges of amorphous InGaZnO₄, eV": {"over_valence": 2.75, "under_conduction": -0.13}, "from the edges of amorphous Al₂O₃, eV": {"over_valence": 2.64, "under_conduction": 2.79}, "at the fixed atoms of charge +2": {"vertical_level_eV": 0.48, "relaxation_energy_eV": 2.27}}}, {"charges": "+3/+1", "eV": {"HISS": 2.85, "TASK": 1.64, "r²SCAN": 1.45}, "against amorphous InGaZnO₄": {"in the gap": ["HSE06", "HISS", "TASK", "r²SCAN"]}, "in_HSE06": {"both_charges_can_be_the_lowest": true, "mass_weighted_distortion_angstrom_root_u": 19.3, "note": "The two charges differ in their bonds, so the distortion and any relaxation energy include that rebonding, which may have a barrier.", "from the edges of amorphous InGaZnO₄, eV": {"over_valence": 2.35, "under_conduction": 0.28}, "from the edges of amorphous Al₂O₃, eV": {"over_valence": 2.24, "under_conduction": 3.2}, "eV in a cell of twice the area": 2.33}}, {"charges": "+2/+1", "eV": {"HISS": 2.48, "TASK": 1.2}, "against amorphous InGaZnO₄": {"in the gap": ["HSE06", "HISS", "TASK"]}, "in_HSE06": {"both_charges_can_be_the_lowest": false, "note": "The two charges differ in their bonds, so the distortion and any relaxation energy include that rebonding, which may have a barrier.", "from the edges of amorphous InGaZnO₄, eV": {"over_valence": 1.94, "under_conduction": 0.68}, "from the edges of amorphous Al₂O₃, eV": {"over_valence": 1.84, "under_conduction": 3.6}, "at the fixed atoms of charge +2": {"vertical_level_eV": 2.88, "relaxation_energy_eV": 0.93}, "at the fixed atoms of charge +1": {"vertical_level_eV": 0.4, "relaxation_energy_eV": 1.54}}}], "U = E(q+1) + E(q−1) − 2E(q), in eV, by q": {"+2": {"HSE06": -0.81, "HISS": -0.75, "TASK": -0.88}}, "charges_tried_and_not_held": {"r²SCAN": {"+2": "an electron lay in the stack's own empty states, wholly or in part", "0": "an electron lay in the stack's own empty states, wholly or in part"}}, "agreement_of_the_functionals": {"formation_energies_of_one_sign": "3 of 3"}, "run_times": ["r²SCAN relaxation in our DFT code (270 atoms): 71 s on 16 vCPUs (AMD EPYC).", "search of the defect's forms with the learned potential PET-MAD, 2 runs (271 atoms): 382 to 476 s each on 16 vCPUs (Intel Xeon).", "r²SCAN single point with a search for lower states in our DFT code (270 atoms): 135 s on 16 vCPUs (AMD EPYC).", "r²SCAN rough single points on the proposed forms in our DFT code, 5 runs (271 atoms): 114 to 170 s each on 16 vCPUs (AMD EPYC 9755).", "r²SCAN relaxation in our DFT code, 22 runs (270 to 271 atoms): 12 to 36 s each on one H100.", "relaxations with a learned potential, and not DFT, 4 runs (271 atoms): 11 to 25 s each on one shared H100.", "r²SCAN single point with a search for lower states in our DFT code, 2 runs (271 atoms): 12 to 13 s each on one H100.", "HSE06 relaxation in our DFT code (270 atoms): 19 s on one H200.", "HSE06 single point with a search for lower states in our DFT code (270 atoms): 35 s on one H200.", "HSE06 relaxation in our DFT code, 8 runs (271 to 541 atoms): 16 to 137 s each on one H100.", "HSE06 single point with a search for lower states in our DFT code, 6 runs (271 atoms): 40 to 102 s each on one H100.", "HISS single point with a search for lower states in our DFT code, 4 runs (270 to 271 atoms): 58 to 75 s each on one H100.", "TASK single point with a search for lower states in our DFT code, 3 runs (271 atoms): 13 to 14 s each on one H100.", "TASK single point with a search for lower states in our DFT code (270 atoms): 129 s on 16 vCPUs (AMD EPYC).", "HSE06 relaxation in our DFT code (540 atoms): 555 s on 60 vCPUs (Intel Xeon)."]}